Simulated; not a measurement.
{"step": "cyclo[CH(SiH)CHCHCHCH]* → cyclo[CH(Si)CHCHCHCH]* + H*", "face": "TiSi(210)", "about": "Part of a network of reactions for the thermal atomic layer deposition of TiSi on itself. The slab was cut from the crystal at rev-vdW-DF2's lattice (a = 6.520, b = 3.632, c = 4.994 Å), and is 8.2 Å thick, with its lowest 56% of atoms held and Si outermost. In rev-vdW-DF2 it had the lowest surface energy of 38 endings of 9 low-index faces that aren't polar, each in its smallest cell, at chemical potentials midway between those of the film's equilibria with its two neighbouring solids. In rev-vdW-DF2's tests of this slab with Cl, CO and an adatom, a finer k-mesh than the energies' moved an energy of adsorption by up to 0.005 eV (0.3%), a wider cell (where the site was the same) by 0.006 eV (0.4%), and more held layers by 0.03 eV (1.6%), where the percentages are of those energies' mean size.", "method": "Plane-wave PAW DFT in our DFT code. rev-vdW-DF2 made the structures and vibrations, from starts that learned potentials proposed, and r²SCAN+rVV10, optB88-vdW and RPBE are single points on those structures. optB88-vdW is close kin to rev-vdW-DF2, so their agreement shows little, and RPBE has no dispersion, so it binds large fragments too weakly. A star marks what is adsorbed. Each fragment is alone in its cell on a clean face, where a film that grows is crowded and rough. Energies are electronic, with no zero-point energy unless they say so. The slab is Ti32Si32, with its lowest 36 atoms held, in a cell of 0.97 nm² by 25 Å, with a dipole correction. Its k-mesh is 2×2 shifted for structures and 3×3 shifted for energies, which are extrapolated from a Gaussian smearing of 0.2 eV. Each energy had a search for lower electronic states. rev-vdW-DF2's also tested for a magnet, and the other methods have spin only where it found one. Wavenumbers are with the slab held still, so by the reduced mass the stretch of a bond to one of its atoms is too low, by up to about half where that atom is much the lighter. Reactants and products are each at their lowest found, and apart, from runs that aren't among those timed here. Atoms count as bonded within 1.22 times the sum of their covalent radii plus 0.1 Å, and hollows of different stacking aren't told apart.", "search": "The learned potential PET-MAD began 18 scans and 40 guesses with the bonds half made, and refined the lowest, which it also tried at 24 other places. Another learned potential climbed from 32 copies of the lowest tops. DFT tried 4 of the lowest paths, and a lower one may exist. Moves between sites and conformers are taken to be faster than the step. One calculator jumped between all these structures, which is the likely cause of any warning on its trajectory's energy.", "known_errors": ["Against 15 barriers of small molecules on Ru, Rh, Ir and NiAl, derived from measurements (three are those of functionals that match molecular beams, one of them RPBE), the mean absolute error was 0.41 eV (46% of the mean size) in rev-vdW-DF2, 0.50 (55%) in r²SCAN+rVV10, 0.35 (39%) in optB88-vdW and 0.16 (18%) in RPBE. On average rev-vdW-DF2 put the 7 from the gas 0.56 eV (77%) too low, the 5 splittings on the surface 0.29 eV (31%) too low and the 3 recombinations 0.28 eV (22%) too high. In rev-vdW-DF2, 29 differences between them of over 0.2 eV (0.87 on average) were 58% off, and 86% had the right sign. So rev-vdW-DF2 missed our pass mark (0.2 eV and 25%, with differences under 50% off and 85% right in sign). RPBE met it. Trends between faces are barely tested. No measured case had a halogen, a precursor or a large ligand, or was on Mo or a silicide.", "A random 162 steps were searched again on PET-MAD alone, about three times as hard and from another seed. In rev-vdW-DF2 its top was over 0.1 eV lower (about 14% of a typical barrier) in 24, and that much higher in 11. Only 10 of the lower ones were converged saddles that lead to the products, and those were at most 0.5 eV lower.", "As a test of the program alone, VASP made r²SCAN+rVV10 single points on the same structures for 1099 steps of smaller fragments without spin. Its barriers differed from our DFT code's by a mean 0.004 eV (0.6% of their mean size), and by at most 0.03."], "outcome": "The top is a saddle that was converged on DFT's forces, with a negative curvature along its mode. DFT relaxations from its two sides gave the structures before and after it. Those could stop at 0.05 eV/Å, so either may be a shelf and no true minimum.", "top_above_the_reactants_eV": {"rev-vdW-DF2": 0.57, "r²SCAN+rVV10": 0.63, "optB88-vdW": 0.67, "RPBE": 0.65, "range": "0.10 eV, 16% of their mean size (0.10 eV without RPBE)"}, "reaction_energy_eV": {"rev-vdW-DF2": 0.22, "r²SCAN+rVV10": 0.24, "optB88-vdW": 0.31, "RPBE": 0.26, "range": "0.09 eV, 35% of their mean size (0.09 eV without RPBE)", "signs": "agree"}, "rates": {"about": "By transition-state theory, at kT/h over the highest in free energy of the top and the two sides, with no tunnelling, diffusion or count of equivalent paths. Where two fragments meet, a constant is per site, and is to be multiplied by both coverages. The adsorbate's atoms vibrate harmonically on a rigid slab, with imaginary modes and those under 50 cm⁻¹ raised to that, which understates the entropy of what is loosely bound.", "°C": [200, 300, 400], "forward": {"rev-vdW-DF2_zero_point_change_to_the_top_eV": -0.06, "rev-vdW-DF2_prefactor_over_the_top_at_300_°C_per_s": "1.1e+13", "log10_rate_constant_per_s": {"rev-vdW-DF2": [7.5, 8.5, 9.2], "r²SCAN+rVV10": [6.9, 8.0, 8.8], "optB88-vdW": [6.4, 7.6, 8.5], "RPBE": [6.6, 7.8, 8.6], "range": [1.1, 0.9, 0.7], "range_without_RPBE": [1.1, 0.9, 0.7]}}, "backward": {"rev-vdW-DF2_zero_point_change_to_the_top_eV": -0.04, "rev-vdW-DF2_prefactor_over_the_top_at_300_°C_per_s": "1.1e+13", "log10_rate_constant_per_s": {"rev-vdW-DF2": [9.6, 10.2, 10.7], "r²SCAN+rVV10": [9.2, 9.9, 10.4], "optB88-vdW": [9.6, 10.2, 10.7], "RPBE": [9.1, 9.9, 10.4], "range": [0.5, 0.3, 0.3], "range_without_RPBE": [0.4, 0.3, 0.3]}}}, "in_rev-vdW-DF2": {"apart": {"cyclo[CH(SiH)CHCHCHCH]*": "Si to 1 Si and 2 Ti; H to 1 Ti", "H*": "H to 1 Si and 2 Ti", "cyclo[CH(Si)CHCHCHCH]*": "Si to 2 Si and 2 Ti; C to 1 Ti"}, "along_the_path": {"before": {"eV_against_the_top_on_the_structures_mesh": -0.42, "parting_Si1–H2_Å": 1.61, "bonded": "Si to 1 Si and 2 Ti; H to 1 Ti"}, "top": {"eV_against_the_top_on_the_structures_mesh": 0.0, "parting_Si1–H2_Å": 2.09, "bonded": "Si to 1 Si and 2 Ti; H to 2 Ti; C to 1 Ti"}, "after": {"eV_against_the_top_on_the_structures_mesh": -0.03, "parting_Si1–H2_Å": 2.54, "bonded": "Si to 2 Si and 2 Ti; H to 1 Si and 2 Ti; C to 1 Ti"}}, "at_the_top": {"bonds_to_the_slab_Å": {"Si1–Si(s)": [2.4], "Si1–Ti(s)": [2.5, 2.61], "H2–Ti(s)": [1.85, 2.05], "C11–Ti(s)": [2.65]}, "own_bonds_Å": {"Si1–C3": 1.98, "C3–C5": 1.49, "C5–C7": 1.36, "C7–C9": 1.45, "C3–C11": 1.5, "C9–C11": 1.38}, "bader_charge_e": -0.75, "bader_charges_e": {"Si1": 0.38, "C3": -0.55, "C5": -0.05, "C7": -0.04, "C9": -0.09, "C11": -0.17}, "work_function_eV": {"clean": 4.59, "with_it": 3.97}, "d_band_centre_of_the_bonded_atoms_when_clean_eV": 1.03, "largest_move_of_a_slab_atom_Å": 0.33, "wavenumbers_cm-1": "468i 64 74 101 108 170 200 233 251 435 563 642 708 717 740 793 805 870 895 913 959 980 1015 1067 1093 1185 1265 1358 1403 1418 1515 2935 3107 3118 3127 3136", "structure_Å": "Si1 0.00 0.00 1.13; H2 0.24 2.01 0.60; C3 -0.95 0.77 2.68; H4 -0.21 0.65 3.49; C5 -2.25 0.10 2.93; H6 -2.36 -0.96 3.14; C7 -3.27 1.00 2.78; H8 -4.33 0.79 2.85; C9 -2.70 2.30 2.48; H10 -3.26 3.24 2.47; C11 -1.33 2.20 2.42; H12 -0.63 3.03 2.50; Si(s) -1.21 0.10 -0.95; Ti(s) 1.17 1.28 -0.82; Ti(s) 0.61 -1.89 -0.39; Ti(s) -1.58 2.51 -0.20"}}, "run_times": ["a search for a fragment's poses with the learned potential PET-MAD (76 atoms): 519 s on 16 vCPUs (AMD EPYC).", "a search for a step's saddles with the learned potential PET-MAD (76 atoms): 640 s on 16 vCPUs (AMD EPYC).", "rev-vdW-DF2 search for a saddle and its ends in our DFT code, with the learned potential PET-MAD choosing the steps, 2 runs (76 atoms): 243 to 681 s each on 16 vCPUs (AMD EPYC).", "rev-vdW-DF2 relaxation of a slab in our DFT code (64 atoms): 52 s on 16 vCPUs (Intel Xeon).", "rev-vdW-DF2 single point on a slab in our DFT code, with a search for lower electronic states, 3 runs (64 to 76 atoms): 60 to 780 s each on 16 vCPUs (AMD EPYC, Intel Xeon).", "r²SCAN+rVV10 single point on a slab in our DFT code, with a search for lower electronic states, 2 runs (64 to 76 atoms): 115 to 346 s each on 16 vCPUs (AMD EPYC, Intel Xeon).", "optB88-vdW single point on a slab in our DFT code, with a search for lower electronic states, 2 runs (64 to 76 atoms): 51 to 72 s each on 16 vCPUs (Intel Xeon).", "RPBE single point on a slab in our DFT code, with a search for lower electronic states, 2 runs (64 to 76 atoms): 32 to 39 s each on 16 vCPUs (AMD EPYC, Intel Xeon).", "searches for saddles and their ends with a learned potential, and not DFT (76 atoms): 21 s on one shared H100.", "rev-vdW-DF2 force constants of an adsorbate by finite differences in our DFT code, 2 runs (76 atoms): 478 to 853 s each on 16 vCPUs (AMD EPYC, Intel Xeon)."]}